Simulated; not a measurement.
{"formula": "WPt2", "space_group": "Immm", "property": "surface energy and work function", "of": {"face": "(0 0 1)", "termination": "Pt, with W at 1.35 Å beneath it as cut"}, "method": {"name": "r²SCAN on a slab", "program": "dft", "known_error": "In our r²SCAN tests, work functions were 0.2 eV too low on average and up to 0.7 (37 faces of 16 crystals), and five elements' mean surface energies within 21% of measurement; compounds' are untested."}, "notes": ["The surface stress is rough: in our test on one face of a metal, it went from 0.8 to 1.9 N/m with the mesh and the thickness.", "The cut breaks 36.5 Pt–Pt (2.81 Å) and 18.2 W–Pt (2.80 Å) bonds per nm², for the two new faces together.", "The slab is bare and stoichiometric. A learned potential (PET-OMat) chose its cut and starting positions, from which r²SCAN relaxed it. A reconstruction may have been missed, and no other thickness was tried.", "The values leave out spin–orbit coupling."], "structure": {"cell": {"a": 2.773, "b": 3.954, "c": 8.3}, "sites": [["W", "2a", 0, 0, 0], ["Pt", "4i", 0, 0, 0.3369]], "relaxed_in": "r²SCAN", "starting_structure": "a calculated one from the Materials Project", "slab": {"atoms": 12, "thickness_A": 16.6, "surface_cell": {"a": 2.77, "b": 3.95, "gamma": 90.0}}}, "values": {"surface_energy_J_per_m2": 2.53, "work_function_eV": 5.52, "tensile_surface_stress_averaged_over_directions_N_per_m": 4.5, "outer_atoms_move_out_from_slab_middle_A": {"Pt": -0.06}}, "ground_state": {"method": "r²SCAN", "program": "dft", "energy_above_hull_meV_per_atom": 0, "magnetic_order": "none"}, "run_times": {"this_property": ["The learned potential PET-OMat, first guess at the structure, which DFT may not use (3 atoms): 7 s on 4 vCPUs (AMD EPYC).", "The learned potential PET-OMat, screening and relaxations of candidate slabs, 3 runs (at most 112 atoms): from 17 s (1 face) to 53 s (13 faces) on 16 vCPUs, summing to 89 s.", "r²SCAN relaxation in a fixed cell, 3 runs (cell with vacuum, 4 steps): from 57 s (12 atoms, 104 k-points) to 86 s (21 atoms, 64 k-points) on 16 vCPUs, summing to 3.5 min.", "r²SCAN single point, 3 runs (cell with vacuum): from 27 s (12 atoms, 280 k-points) to 53 s (21 atoms, 144 k-points) on 16 vCPUs, summing to 1.8 min.", "r²SCAN single point, 3 runs (3 atoms): from 12 s (4,176 k-points) to 45 s (4,560 k-points) on 4 vCPUs (AMD EPYC), summing to 98 s.", "Together these used 1.9 vCPU-hours.", "These runs were for 3 cuts of its faces together."]}}